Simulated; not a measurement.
{"formula": "K2Mg2Nb4O13", "space_group": "C2/m", "property": "spin–orbit splittings at the band edges", "method": {"name": "r²SCAN with spin–orbit coupling", "program": "dft", "known_error": "In our tests on 11 semiconductors with no atom heavier than tellurium, r²SCAN's split-off energies were typically 5% under the measured ones (in Carrier and Wei, arXiv:cond-mat/0403409), while its gaps are usually too narrow, and its spin splittings have had only one test against measurement (Sakano et al., arXiv:1205.3005)."}, "notes": ["The bands, and so the gap, were made self-consistent with spin–orbit coupling, with no atom moved.", "The crystal has an inversion, which with time reversal keeps every level twofold, so no band's spins are split.", "Coordinates of k are in the reciprocal axes of the conventional cell.", "The remaining notes are on the crystal's structure and ground state.", "In a wide-gap oxide of Ti, V, Nb, Ta, Mo or W, the gap in r²SCAN is typically 0 to 15% below the measured edge of absorption, by our tests."], "values": {"r²SCAN_gap_without_the_coupling_eV": 3.44, "r²SCAN_gap_with_the_coupling_eV": 3.44, "valence_top_at": "near k = (1, 0.44, 0)", "conduction_bottom_at": "Γ", "valence_spin_splitting_meV": 0, "valence_spin_splitting_coefficient_α_eV_Å": 0, "conduction_spin_splitting_meV": 0, "conduction_spin_splitting_coefficient_α_eV_Å": 0}, "structure": {"cell": {"a": 15.878, "b": 3.893, "c": 9.477, "beta": 99.41}, "sites": [["K", "4i", 0.4466, 0, 0.2468], ["Mg", "4i", 0.2374, 0, 0.7645], ["Nb", "4i", 0.1211, 0, 0.0808], ["Nb", "4i", 0.1632, 0, 0.4314], ["O", "2a", 0, 0, 0], ["O", "4i", 0.0671, 0, 0.2997], ["O", "4i", 0.1312, 0, 0.6069], ["O", "4i", 0.1652, 0, 0.9179], ["O", "4i", 0.2268, 0, 0.2406], ["O", "4i", 0.2994, 0, 0.5673], ["O", "4i", 0.3702, 0, 0.887]], "relaxed_in": "r²SCAN", "starting_structure": "a calculated one from the Open Quantum Materials Database"}, "ground_state": {"method": "r²SCAN", "program": "dft", "energy_above_hull_meV_per_atom": 12, "magnetic_order": "none"}, "notes_on_the_results": {"notes": ["Without the coupling, neither edge is a threefold level that lies clear of the other bands, so no split-off energy is given."]}, "run_times": {"this_property": ["r²SCAN+SOC single point with band energies (21 atoms, 36 k-points, with a search for the band edges over many further k-points): 29 s on 16 vCPUs (Intel Xeon)."]}}